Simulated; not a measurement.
{"formula": "YAl2", "space_group": "Fd-3m", "property": "Bader charges", "method": {"name": "r²SCAN, with Bader's analysis of the density", "program": "our DFT code", "known_error": "In our tests on over 100 crystals, our DFT code's and VASP's mean charges of an element differed by 0.01 e in the median, and by about 0.3 e at most, in perchlorates, where our DFT code's match a calculation with all the electrons."}, "notes": ["A Bader charge is not an oxidation state: in a salt it's usually smaller, and in an alloy it also counts how the atoms share the space.", "Our own script averages the atoms' charges, and gives any maximum of the density on a bond between two like atoms of a non-metal or metalloid to those atoms.", "Electrons between the atoms, as in an electride, count as an atom's unless the density has a maximum there."], "caution": "The crystal's structure or ground state is in some doubt; see the notes after the results.", "structure": {"origin_choice": 2, "cell": {"a": 7.855}, "sites": [["Y", "8a", 0.125, 0.125, 0.125], ["Al", "16d", 0.5, 0.5, 0.5]], "relaxed_in": "r²SCAN", "starting_structure": "a calculated one from the Materials Project"}, "values": {"mean_charges_e": {"Y": 1.39, "Al": -0.69}, "mean_basin_volumes_Å3": {"Y": 17.1, "Al": 21.7}}, "ground_state": {"method": "r²SCAN", "program": "our DFT code", "energy_above_hull_meV_per_atom": 0, "magnetic_order": "none"}, "notes_on_the_results": {"notes": ["The remaining notes are on the crystal's structure and ground state.", "Learned potentials relaxed some other structures of this formula and put them higher, and DFT didn't calculate them, so one may still be lower."]}, "run_times": {"this_property": ["Our DFT code, r²SCAN single point with Bader charges (6 atoms, 9×9×9 k-mesh): 5 s on 4 vCPUs (AMD EPYC)."]}}